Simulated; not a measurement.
{"property": "hyperfine couplings of a paramagnetic defect, as ESR and ENDOR would see them", "host": "Hf₀.₅Zr₀.₅O₂ in hafnia's polar orthorhombic form, with Hf and Zr in alternate (001) planes", "formula": "HfZrO4", "defect": "F on a site of O next to Y on a site of Zr", "symbol": "F_O–Y_Zr", "charge": 1, "spin_S": "1/2", "lies_on": "site 1 of O's 4 kinds (1 Hf and 2 Zr at a mean 2.11 Å in the crystal)", "method": "Every coupling is calculated by DFT, and not measured, in the plane-wave PAW program VASP 6.6.1 (a patched build), with the tensors as in Szász, Hornos, Marsman and Gali (Phys. Rev. B 88, 075202). Each is under its method's name: the screened hybrid HSE06; DD-PBE0, an unscreened hybrid with a share of 1/ε∞ = 0.205 of exact exchange (with ε∞ from r²SCAN in our DFT code); the meta-GGA r²SCAN; or the GGA PBEsol. With less exact exchange a trapped carrier tends to spread further. The cell has 144 sites, on r²SCAN's lattice from our DFT code, with the Γ point alone, a cutoff of 400 eV and the PAW files F, Hf_sv, O, Y_sv and Zr_sv_GW. The starting structure and the spin came from an earlier search over sites, shapes and spins, in r²SCAN and HSE06 in our DFT code. HSE06 relaxed it at that spin, aiming at forces under 0.05 eV/Å. Each method was then made self-consistent at that one structure and spin, from HSE06's orbitals. The contact term includes VASP's perturbative term for the core's polarisation at F and O, which VASP finds with a GGA's potential in every method. It leaves out the frozen core's polarisation at Hf, Y and Zr. No quadrupole coupling is given for Hf, as the field gradient there depends too much on the PAW file or on spin–orbit coupling. The calculation is scalar-relativistic, with no spin–orbit coupling, and so has no g shift and no orbital term. It has no vibrations either. Nuclear spins, moments and abundances are from EasySpin's table, after Stone (IAEA INDC(NDS)-0658 and 0650).", "lab_check": "For nuclei other than transition-metal guests' own, the method passed its check against 73 measured couplings of 45 centres: HSE06's median error in a coupling's size was 7%, with 65 within 30%. DD-PBE0's was 7%, r²SCAN's 10% and PBEsol's 19%. HSE06's median error in 16 measured quadrupole couplings' sizes was 8%, and 58 of 71 centres had the point group of their source's model. Signs weren't checked, and many of the measured values were read from abstracts or from others' tables. Another 8 measured centres have no finished calculation.", "known_error": "In tests in HSE06 on a few centres, the largest coupling of the atom with the most spin changed by up to 7% in a cell twice as large (5 centres, in SiC, AlN, Si₃N₄ and HfO₂), by up to 3% with a higher cutoff and finer grids (9 centres), and by under 1% when relaxed further (10). In the first two of those tests, weaker couplings changed by up to 11% and 6%. All of those were at the Γ point. For five more centres in smaller cells of InGaZnO₄, In₂O₃ and ZnO, three of them at a mean-value point, the higher cutoff and finer grids changed none by over 4%. In narrower gaps the spin reaches further, and the errors are larger: for Se⁺ in Si, in PBEsol, 512 sites on a mesh changed the nearest Si's coupling by about 20%, and a weaker one by over a factor of two. Each PAW file was tested on a few small radicals or free ions, against all-electron X2C in PySCF in the same functional, with the coupling's operator by our own code. Each isotope below has VASP's error in a for the worst test with s-like spin, and for the worst with pure p or d spin, whose a comes from polarisation alone, where there was such a test. Those errors are percentages of the all-electron HSE06 value, and a positive one lies on the side away from zero. With p or d spin, much of r²SCAN's and PBEsol's difference from HSE06 in a is this error in the core's treatment, so b and the atoms' spins compare the functionals more fairly. The field gradients weren't tested in that way. Quadrupole couplings of B, Zn, Ga, Ge and In may be somewhat off. Searching 61 defects again, with three times the random moves, found a lower state at 7 of their 183 stable charges (4%).", "definitions": "Couplings are for H = S·A·I, with the state's whole spin S, and include the sign of the isotope's magnetic moment. The isotropic part a is the contact term. The axial part b is half of the dipolar principal value of largest size, so an axial tensor has a + 2b along its axis and a − b across it. At g = 2, 28.0 MHz splits a line by 1 mT. Vzz is the electric field gradient's principal value of largest size, and η is |Vxx − Vyy|/|Vzz|. In the methods other than HSE06, b and Vzz are from the principal values whose axes lie nearest to HSE06's. An atom's spin is the net spin, in electrons, of all the space that is nearer to it than to any other atom, so a vacancy's is shared among its neighbours. The parts by angular momentum are those within its PAW sphere, which misses much of a diffuse orbital and can take in some of a neighbour's. Places are in Å from the defect's middle. They and the axes are in the Cartesian frame of the primitive cell below. A small v is a vacancy.", "notes": ["The search met a lower state, at this charge or another, in which the host had rearranged further or another defect had formed. That state wasn't taken as a start.", "A small a of Zr is rough, and wasn't used in finding the point group. The couplings were calculated with VASP's fine grid doubled. "], "structure_in_HSE06": {"in_words": "One F lies on a 3-fold site of O, with 1 Hf at 2.17 Å, 1 Y at 2.20 Å, 1 Zr at 2.27 Å and 6 O at 2.41 to 2.74 Å. One Y lies on a 7-fold site of Zr, with 1 F at 2.20 Å and 6 O at 2.20 to 2.37 Å. Those two atoms are 2.20 Å apart.", "atoms_as_element_x_y_z_spin": ["F 0.43 -0.93 -0.39 0.00", "Y -0.43 0.93 0.39 0.00", "Hf -0.12 -1.92 -2.24 0.00", "O 1.00 1.91 1.75 0.00", "O -1.55 2.30 -0.93 0.00", "O -2.20 -0.21 -0.41 0.01", "O -1.70 2.23 1.74 0.00", "Zr 2.31 -1.91 0.42 0.00", "O 1.21 1.89 -0.92 0.00", "O -1.14 -0.30 2.29 0.67", "O 1.19 -3.17 -0.89 0.00", "O 3.01 -0.18 -0.35 0.00", "O -1.43 -2.86 -0.90 0.00", "O 1.63 -0.84 -2.85 0.00", "O 1.51 -0.78 2.12 0.04", "O -0.97 -0.18 -2.86 0.00", "O -3.49 -0.79 2.20 0.25"]}, "spin_on_all_atoms_by_element": {"HSE06": {"F": 0.0, "Hf": -0.03, "O": 1.04, "Y": 0.0, "Zr": -0.01}, "DD-PBE0": {"F": 0.0, "Hf": -0.03, "O": 1.04, "Y": 0.0, "Zr": -0.01}, "r²SCAN": {"F": 0.0, "Hf": -0.03, "O": 1.04, "Y": 0.0, "Zr": -0.01}, "PBEsol": {"F": 0.0, "Hf": -0.02, "O": 1.03, "Y": 0.0, "Zr": -0.01}}, "isotopes": {"¹⁹F": {"I": "1/2", "γ/2π_MHz/T": 40.078, "natural_abundance_percent": 100.0, "tests_on_radicals": {"with s-like spin": {"all_electron_a_in_HSE06_MHz": 999, "VASP's_error_percent": {"HSE06": -1, "r²SCAN": 7, "PBEsol": 0}}, "with pure p spin": {"all_electron_a_in_HSE06_MHz": 153, "VASP's_error_percent": {"HSE06": 32, "r²SCAN": 205, "PBEsol": 59}}, "VASP's_error_in_b_in_HSE06_percent": 1}}, "⁸⁹Y": {"I": "1/2", "γ/2π_MHz/T": -2.095, "natural_abundance_percent": 100.0, "tests_on_radicals": {"with pure d spin": "none", "with s-like spin": {"all_electron_a_in_HSE06_MHz": -782, "VASP's_error_percent": {"HSE06": 3, "r²SCAN": 4, "PBEsol": 3}}, "VASP's_error_in_b_in_HSE06_percent": 8}}, "¹⁷O": {"I": "5/2", "γ/2π_MHz/T": -5.774, "Q_barn": -0.0256, "natural_abundance_percent": 0.038, "tests_on_radicals": {"with s-like spin": {"all_electron_a_in_HSE06_MHz": -275, "VASP's_error_percent": {"HSE06": 3, "r²SCAN": 15, "PBEsol": 6}}, "with pure p spin": {"all_electron_a_in_HSE06_MHz": -58.8, "VASP's_error_percent": {"HSE06": 5, "r²SCAN": 69, "PBEsol": 19}}, "VASP's_error_in_b_in_HSE06_percent": 2}}, "¹⁷⁷Hf": {"I": "7/2", "γ/2π_MHz/T": 1.728, "Q_barn": 3.37, "natural_abundance_percent": 18.6, "tests_on_radicals": {"with pure d spin": "none", "with s-like spin": {"all_electron_a_in_HSE06_MHz": 511, "VASP's_error_percent": {"HSE06": 10, "r²SCAN": 10, "PBEsol": 12}}, "VASP's_error_in_b_in_HSE06_percent": -7}}, "⁹¹Zr": {"I": "5/2", "γ/2π_MHz/T": -3.975, "Q_barn": -0.176, "natural_abundance_percent": 11.22, "tests_on_radicals": {"with pure d spin": {"all_electron_a_in_HSE06_MHz": 241, "VASP's_error_percent": {"HSE06": 16, "r²SCAN": 58}}, "with s-like spin": {"all_electron_a_in_HSE06_MHz": -255, "VASP's_error_percent": {"HSE06": -12, "r²SCAN": -9, "PBEsol": -10}}, "VASP's_error_in_b_in_HSE06_percent": 0}}}, "about_the_shells": "No symmetry was imposed on the runs. The approximate point group has those of the crystal's operations that keep the nearby atoms within 0.07 Å (0.2 Å in a flexible network, if its bonds match), and the main spins and their couplings within 15%, in HSE06 or on a mesh if one was run. Spins and tensors are averaged over it, since the supercell and its k-point often have less symmetry than the defect. Where they split like nuclei by more than that, the group found is too low. A shell is the nuclei of one element that lie about as far from the defect's middle and whose principal values match within about 5% of the largest, by symmetry or by chance. Its values are their mean, and its place, neighbours and axis are those of one of them. Only the defect's own atoms, those with the most spin and the most strongly coupled are given, and none that lies nearly as close to the defect's image in the next cell. The values are for one frozen structure, whose spin can be gathered on fewer atoms than ESR finds. A real centre that hops or tunnels between like distortions shows their average, and one on another of the host's sites may differ.", "approximate_point_group": "C1", "shells": [{"nucleus": "¹⁹F", "count": 1, "role": "the defect's own", "place_Å": "0.43 -0.93 -0.39", "from_the_nearest_atom_with_the_most_spin_Å": 3.18, "neighbours": "1 Hf at 2.17 Å, 1 Y at 2.20 Å, 1 Zr at 2.27 Å and 1 O at 2.41 Å", "spin_on_each_atom": {"HSE06": -0.001, "DD-PBE0": -0.001, "r²SCAN": -0.001, "PBEsol": 0.0}, "isotropic_a_MHz": {"HSE06": -0.82, "DD-PBE0": -0.62, "r²SCAN": -0.2, "PBEsol": 1.17}, "core's_part_of_a_in_HSE06_MHz": 0.03, "axial_b_MHz": {"HSE06": 1.5, "DD-PBE0": 1.46, "r²SCAN": 1.3, "PBEsol": 1.43}, "principal_values_in_HSE06_MHz": [-2.9, 2.19, -1.75], "axis_of_b_in_HSE06": "-0.37 0.28 0.89"}, {"nucleus": "⁸⁹Y", "count": 1, "role": "the defect's own", "place_Å": "-0.43 0.93 0.39", "from_the_nearest_atom_with_the_most_spin_Å": 2.37, "neighbours": "1 F at 2.20 Å and 6 O at 2.20 to 2.37 Å", "spin_on_each_atom": {"HSE06": -0.002, "DD-PBE0": -0.002, "r²SCAN": -0.002, "PBEsol": -0.002}, "spin_in_its_sphere_in_HSE06": {"d": -0.003}, "isotropic_a_MHz": {"HSE06": 1.63, "DD-PBE0": 1.51, "r²SCAN": 1.66, "PBEsol": 1.21}, "axial_b_MHz": {"HSE06": -0.55, "DD-PBE0": -0.56, "r²SCAN": -0.55, "PBEsol": -0.54}, "principal_values_in_HSE06_MHz": [2.23, 2.12, 0.54], "axis_of_b_in_HSE06": "-0.17 -0.48 0.86"}, {"nucleus": "¹⁷O", "count": 1, "role": "the one with the most spin in HSE06", "place_Å": "-1.14 -0.30 2.29", "neighbours": "2 Hf at 2.12 to 2.17 Å, 1 Y at 2.37 Å and 1 O at 2.39 Å", "spin_on_each_atom": {"HSE06": 0.673, "DD-PBE0": 0.645, "r²SCAN": 0.581, "PBEsol": 0.472}, "spin_in_its_sphere_in_HSE06": {"s": 0.011, "p": 0.558}, "isotropic_a_MHz": {"HSE06": -50.7, "DD-PBE0": -45.4, "r²SCAN": -78.8, "PBEsol": -25.1}, "core's_part_of_a_in_HSE06_MHz": 89.1, "axial_b_MHz": {"HSE06": -104, "DD-PBE0": -100, "r²SCAN": -90.6, "PBEsol": -71.4}, "principal_values_in_HSE06_MHz": [-259, 54.1, 52.8], "axis_of_b_in_HSE06": "0.84 0.51 0.21", "quadrupole_coupling_eQVzz/h_MHz": {"HSE06": -11.4, "DD-PBE0": -10.9, "r²SCAN": -9.47, "PBEsol": -7.07}, "η_in_HSE06": 0.13}, {"nucleus": "¹⁷O", "count": 1, "place_Å": "-3.49 -0.79 2.20", "from_the_nearest_atom_with_the_most_spin_Å": 2.39, "neighbours": "2 Hf at 2.05 to 2.29 Å and 1 Zr at 2.17 Å", "spin_on_each_atom": {"HSE06": 0.255, "DD-PBE0": 0.268, "r²SCAN": 0.273, "PBEsol": 0.267}, "spin_in_its_sphere_in_HSE06": {"s": 0.006, "p": 0.223}, "isotropic_a_MHz": {"HSE06": -34.7, "DD-PBE0": -31.9, "r²SCAN": -45.1, "PBEsol": -20.0}, "core's_part_of_a_in_HSE06_MHz": 36.2, "axial_b_MHz": {"HSE06": -42.0, "DD-PBE0": -43.8, "r²SCAN": -44.2, "PBEsol": -41.2}, "principal_values_in_HSE06_MHz": [-119, 7.73, 6.95], "axis_of_b_in_HSE06": "0.99 -0.10 0.11", "quadrupole_coupling_eQVzz/h_MHz": {"HSE06": -4.19, "DD-PBE0": -4.36, "r²SCAN": -4.24, "PBEsol": -3.92}, "η_in_HSE06": 0.45}, {"nucleus": "¹⁷O", "count": 1, "place_Å": "1.51 -0.78 2.12", "from_the_nearest_atom_with_the_most_spin_Å": 2.7, "neighbours": "2 Hf at 2.09 to 2.13 Å and 1 Zr at 2.19 Å", "spin_on_each_atom": {"HSE06": 0.043, "DD-PBE0": 0.047, "r²SCAN": 0.061, "PBEsol": 0.071}, "spin_in_its_sphere_in_HSE06": {"s": 0.001, "p": 0.04}, "isotropic_a_MHz": {"HSE06": -7.43, "DD-PBE0": -7.05, "r²SCAN": -10.5, "PBEsol": -5.28}, "core's_part_of_a_in_HSE06_MHz": 6.46, "axial_b_MHz": {"HSE06": -7.74, "DD-PBE0": -8.24, "r²SCAN": -10.3, "PBEsol": -11.2}, "principal_values_in_HSE06_MHz": [-22.9, 0.42, 0.2], "axis_of_b_in_HSE06": "0.90 -0.42 0.05", "quadrupole_coupling_eQVzz/h_MHz": {"HSE06": 0.84, "DD-PBE0": 0.82, "r²SCAN": 0.84, "PBEsol": 0.86}, "η_in_HSE06": 0.53}, {"nucleus": "¹⁷⁷Hf", "count": 1, "place_Å": "-2.77 0.95 3.01", "from_the_nearest_atom_with_the_most_spin_Å": 2.17, "neighbours": "7 O at 2.04 to 2.22 Å", "spin_on_each_atom": {"HSE06": -0.018, "DD-PBE0": -0.017, "r²SCAN": -0.016, "PBEsol": -0.011}, "spin_in_its_sphere_in_HSE06": {"s": -0.001, "p": -0.001, "d": -0.018}, "isotropic_a_MHz": {"HSE06": -20.4, "DD-PBE0": -19.5, "r²SCAN": -19.1, "PBEsol": -15.0}, "axial_b_MHz": {"HSE06": -0.72, "DD-PBE0": -0.66, "r²SCAN": -0.59, "PBEsol": -0.38}, "principal_values_in_HSE06_MHz": [-21.8, -20.3, -18.9]}, {"nucleus": "¹⁷⁷Hf", "count": 1, "place_Å": "-0.04 -1.98 2.97", "from_the_nearest_atom_with_the_most_spin_Å": 2.12, "neighbours": "7 O at 2.09 to 2.24 Å", "spin_on_each_atom": {"HSE06": -0.01, "DD-PBE0": -0.01, "r²SCAN": -0.011, "PBEsol": -0.008}, "spin_in_its_sphere_in_HSE06": {"s": -0.001, "p": -0.001, "d": -0.01}, "isotropic_a_MHz": {"HSE06": -18.8, "DD-PBE0": -17.8, "r²SCAN": -18.1, "PBEsol": -14.0}, "axial_b_MHz": {"HSE06": -0.63, "DD-PBE0": -0.58, "r²SCAN": -0.56, "PBEsol": -0.39}, "principal_values_in_HSE06_MHz": [-20.1, -18.3, -18.0], "axis_of_b_in_HSE06": "-0.62 0.71 -0.34"}, {"nucleus": "⁹¹Zr", "count": 1, "place_Å": "-3.03 -1.85 0.36", "from_the_nearest_atom_with_the_most_spin_Å": 3.11, "neighbours": "7 O at 1.99 to 2.27 Å", "spin_on_each_atom": {"HSE06": -0.006, "DD-PBE0": -0.006, "r²SCAN": -0.006, "PBEsol": -0.004}, "spin_in_its_sphere_in_HSE06": {"s": -0.001, "d": -0.004}, "isotropic_a_MHz": {"HSE06": 2.7, "DD-PBE0": 2.4, "r²SCAN": 2.16, "PBEsol": 2.03}, "axial_b_MHz": {"HSE06": -0.28, "DD-PBE0": -0.32, "r²SCAN": -0.41, "PBEsol": -0.49}, "principal_values_in_HSE06_MHz": [3.08, 2.88, 2.14], "axis_of_b_in_HSE06": "0.19 0.20 0.96", "quadrupole_coupling_eQVzz/h_MHz": {"HSE06": 24.9, "DD-PBE0": 25.0, "r²SCAN": 24.7, "PBEsol": 24.9}, "η_in_HSE06": 0.7}], "agreement_between_methods": {"about": "Each is against HSE06. The overlap is 1 − Σ|s − s′|/Σ(|s| + |s′|) over all atoms, and is 1 where their spins are the same. The counts and the mean are over the shells above that have a principal value of 5 MHz or more in HSE06, and the mean is of the changes' sizes, in the principal value whose axis lies nearest to that of HSE06's largest. DD-PBE0 has nearly HSE06's share of exact exchange in this host, so their agreement is little test.", "DD-PBE0": {"overlap_of_the_atoms'_spins": 0.97, "shells_with_the_same_sign_of_a": "5 of 5", "same_strongest_shell": true, "mean_change_in_the_largest_principal_value_percent": 4}, "r²SCAN": {"overlap_of_the_atoms'_spins": 0.91, "shells_with_the_same_sign_of_a": "5 of 5", "same_strongest_shell": true, "mean_change_in_the_largest_principal_value_percent": 12}, "PBEsol": {"overlap_of_the_atoms'_spins": 0.81, "shells_with_the_same_sign_of_a": "5 of 5", "same_strongest_shell": true, "mean_change_in_the_largest_principal_value_percent": 25}}, "host_crystal": {"space_group": "Pc", "primitive_cell_Å": ["0.0000 5.0511 0.0000", "-0.0077 0.0000 5.0781", "5.2654 0.0000 -0.0080"], "supercell_matrix": [[-2, 1, -1], [1, -2, -1], [-1, -2, 1]], "nearest_image_Å": 12.5}, "run_times": ["a rough start in PBEsol or PBEsol+U, an HSE06 relaxation, and the couplings in HSE06 and then in the three other methods, in VASP (144 atoms): 11,127 s on 16 vCPUs (AMD EPYC)."]}